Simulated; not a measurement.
{"formula": "K2AuTaS4", "space_group": "Fddd", "property": "electric field gradients and quadrupole couplings", "method": {"name": "r²SCAN+rVV10", "program": "dft", "known_error": "These runs use's own PAW data, which differ from the ground state's."}, "notes": ["The gradients are for atoms at rest. Vzz is the tensor's principal value of largest size. A coupling is the size of eQVzz/h, for the isotope's tabulated quadrupole moment Q (Stone, IAEA, INDC(NDS)-0833, 2021).", "Spin–orbit coupling is left out, which can move the gradients at and beside Au and Ta. In our tests it moved some heavy elements' by next to nothing, and Bi's in Bi₂Se₃ by over half.", "The remaining notes are on the crystal's structure and ground state.", "The gap in r²SCAN+rVV10 is typically 20 to 30% too narrow, by our tests."], "structure": {"origin_choice": 2, "cell": {"a": 5.795, "b": 13.072, "c": 22.484}, "sites": [["K", "16g", 0.125, 0.125, 0.443], ["Au", "8a", 0.125, 0.125, 0.125], ["Ta", "8b", 0.125, 0.125, 0.625], ["S", "32h", 0.0923, 0.2699, 0.9344]], "relaxed_in": "r²SCAN+rVV10", "starting_structure": "a calculated one, made by putting other elements into a structure from the Materials Project or the Crystallography Open Database and relaxing it with the learned potential PET-OMat"}, "values": {"sites": {"K": {"Vzz_1e21_V_per_m2": 0.59, "asymmetry": 0.61, "isotope": "39K", "quadrupole_coupling_size_MHz": 0.853, "highest_NQR_line_MHz": 0.452}, "Au": {"Vzz_1e21_V_per_m2": -14.3, "asymmetry": 0.12, "Vzz_axis": "along a", "isotope": "197Au", "quadrupole_coupling_size_MHz": 189, "highest_NQR_line_MHz": 94.9}, "Ta": {"Vzz_1e21_V_per_m2": 4.92, "asymmetry": 0.58, "isotope": "181Ta", "quadrupole_coupling_size_MHz": 377, "highest_NQR_line_MHz": 77.9}, "S": {"Vzz_1e21_V_per_m2": 8.28, "asymmetry": 0.24, "isotope": "33S", "quadrupole_coupling_size_MHz": 13.9, "highest_NQR_line_MHz": 7.01}}}, "ground_state": {"method": "r²SCAN+rVV10", "program": "dft", "energy_above_hull_meV_per_atom": 36, "magnetic_order": "none"}, "notes_on_the_results": {"notes": ["By Löwdin's projections in the DFT code, Au's d orbitals hold 9.69 electrons, and dxy + dx²−y² − (dxz + dyz)/2 − dz² is +0.07, with z along the axis of Vzz. These counts move charge from anions to cations, so they compare only between sites with like neighbours, and to about 0.03 electron. A positive imbalance makes Vzz more positive, but uneven p orbitals, which aren't counted, often outweigh it.", "The gradient at Au is less sure than the known error says. Those of linear gold(I) were 11 to 38% too small, and those of square-planar gold(III) up to 1.9 mm/s off, most of all where the measured one is near zero."]}, "run_times": {"this_property": ["r²SCAN+rVV10 single point with electric field gradients (16 atoms, 120 k-points): 59 s on 4 vCPUs (Intel Xeon).", "r²SCAN+rVV10 single point (16 atoms, 120 k-points): 23 s on 16 vCPUs (Intel Xeon).", "Together these used 10 vCPU-minutes."]}}